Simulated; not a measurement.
{"formula": "NiV2Se4S2", "space_group": "C2/m", "property": "magnetic ground state among collinear orders", "method": {"name": "r²SCAN+rVV10", "program": "dft", "known_error": "On metals of V to Ni other than oxides and halides in our tests, it told rightly whether a magnet has a net moment or is an antiferromagnet in 82 of 96, made strong magnets' net moments 14% too large on average, and gave moments to 13 of 22 that have no magnetic order. Its competing phases and elements may have used any of our builds. Put on one zero, their energies agreed within 0.13 meV per atom in nine of ten, but about one magnetic run in fifty ended in another state."}, "values": {"magnetic_order": "none", "kind_of_order_is_decided_in_this_method": true, "net_moment_μB_per_formula_unit": 0.0}, "structure": {"cell": {"a": 12.173, "b": 3.167, "c": 9.742, "beta": 116.1}, "sites": [["Ni", "2a", 0, 0, 0], ["V", "4i", 0.3302, 0, 0.7183], ["Se", "4i", -0.0016, 0, 0.2358], ["Se", "4i", 0.3351, 0, 0.4525], ["S", "4i", 0.1978, 0, 0.1218]], "relaxed_in": "r²SCAN+rVV10", "starting_structure": "a calculated one from the Open Quantum Materials Database"}, "ground_state": {"method": "r²SCAN+rVV10", "program": "dft", "energy_above_hull_meV_per_atom": 96}, "notes_on_the_results": {"notes": ["Weak moments appear on a coarse mesh of k-points, but not on the finest."]}}